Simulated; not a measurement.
{"formula": "MnTaMoO6", "space_group": "P4_2nm", "property": "effective masses", "method": {"name": "r²SCAN+U without spin–orbit coupling or phonons, as the bare bands' conductivity masses, averaged over each edge's carriers at 300 K", "program": "The DFT code and BoltzTraP2 26.3.1", "known_error": "We have no test on magnets, whose masses depend strongly on the functional and the U."}, "notes": ["A carrier's mass is the harmonic mean over directions.", "The distance to the next band is the least at one k-point, among the states within 0.1 eV of the edge.", "Spin–orbit coupling on its heavy atoms can change the masses markedly.", "The moments are held in their order, which a real crystal may have lost at 300 K. Another order, even of nearly the same energy, can halve or double a heavy mass.", "Values are capped at 50 mₑ. A heavier mass is only rough, and the interpolation's noise can make it far too light.", "These masses can depend strongly on the U, and with the same U two codes differed by a quarter in one of our tests. Real carriers in such a crystal may hop as small polarons, which are left out.", "The remaining notes are on the crystal's structure and ground state.", "The gap in r²SCAN+U may be too narrow, but a U on Mo or W can also open a gap in a crystal that is really a metal.", "r²SCAN+U can choose the wrong magnetic order, or give one to a crystal that really has none."], "caution": "Some of these results are doubtful; see the notes after them.", "values": {"electron_mass_mₑ": 3.0, "electron_masses_by_direction_mₑ": {"in the ab plane": 2.0, "along c": "over 50"}, "electron_density_of_states_mass_mₑ": 7.5, "effective_density_of_conduction_states_at_300_K_per_cm3": 5.2e+20, "distance_to_the_next_conduction_band_of_its_spin_eV": 0.0, "hole_mass_mₑ": 1.7, "hole_masses_by_direction_mₑ": {"in the ab plane": 1.1, "along c": "over 50"}, "hole_density_of_states_mass_mₑ": 5.2, "effective_density_of_valence_states_at_300_K_per_cm3": 3e+20, "distance_to_the_next_valence_band_of_its_spin_eV": 0.23}, "structure": {"cell": {"a": 4.704, "c": 9.413}, "sites": [["Mn", "2a", 0, 0, 0], ["Ta", "2a", 0, 0, 0.3401], ["Mo", "2a", 0, 0, 0.6674], ["O", "4c", 0.1888, 0.1888, 0.4999], ["O", "4c", 0.2076, 0.2076, 0.8238], ["O", "4c", 0.2142, 0.2142, 0.1812]], "relaxed_in": "r²SCAN+U (U = 1.7 eV on Mn and 2.7 eV on Mo)", "starting_structure": "a calculated one from the Alexandria database"}, "ground_state": {"method": "r²SCAN+U", "program": "dft", "energy_above_hull_meV_per_atom": 41, "magnetic_order": "antiferromagnetic"}, "notes_on_the_results": {"notes": ["Electrons: 2.02 mₑ in the ab plane and 72 along c, with a harmonic mean of 2.99. Their density-of-states mass, with all bands and valleys, is 7.55 mₑ. At the edge's own wavevector, the next band of its spin lies 0.04 eV higher. Among the states within 0.1 eV of the edge, that vertical distance falls to zero.", "Holes: 1.12 mₑ in the ab plane and 1100 along c, with a harmonic mean of 1.68. Their density-of-states mass, with all bands and valleys, is 5.24 mₑ. At the edge's own wavevector, the next band of its spin lies 0.52 eV lower. Among the states within 0.1 eV of the edge, that vertical distance falls to about 0.23 eV.", "The gap of these bands, 0.97 eV, is well under HSE06's, 1.78, but HSE06 can overstate the gaps of such compounds, so either may be the nearer.", "The magnetic cell is twice as large as the crystal's primitive cell. That folds the bands, so the next band can be the same one, brought from another wavevector."]}, "run_times": {"this_property": ["r²SCAN+U single point with band energies, 7 runs (36 atoms, 100 k-points, spin-polarised): from 27 s (bands at 2 k-points) to 5.6 min (bands at 320 k-points) on 16 vCPUs (AMD EPYC), summing to 20 min.", "BoltzTraP2, band interpolation and Boltzmann transport (36 atoms, 12 bands, 386 irreducible k-points): 13 s on 4 vCPUs (AMD EPYC).", "Together these used 5.3 vCPU-hours."]}}